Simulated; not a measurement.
{"formula": "BiSbTe3", "space_group": "P2/m", "property": "a dopant's or impurity's charge states, levels and formation energy", "of": {"defect": "Se on Te's site", "site": ["Te", "1e", 0.5, 0.5, 0]}, "series": ["Guests on Te's site in BiSbTe3 (P2/m)", "Se on Te's site in different crystals"], "results": {"r²SCAN+rVV10": {"method": {"name": "r²SCAN+rVV10 supercell at one k-point, searched from several starting structures in PBEsol, corrected for its size, and set against HSE06's band edges, with the energies of the states that are stable or nearly so from a larger supercell of 100 atoms at four k-points", "program": "VASP 6.6.1 for the supercells and the alignment of the band edges, and our DFT code for the host's permittivities, gap in HSE06 and competing phases, with our own scripts for the search, the relaxations and the size correction", "known_error": "As it's run here, against 16 measured levels of s and p elements on a site (12 in Si or Ge), this method was 0.09 eV off on average, or 7% of the gap (34% at worst), where guessing mid-gap is 31% off. That passed our mark. It gave no value for 2 more. For impurities of all sorts it missed our pass mark in Ge, since it lacked over a fifth of the levels and it often mistook the change from one guest to another: 29 levels were 24% of the gap off on average, and mostly too high. The tests of the method as it's run here weren't blind: the calculation, and our rules for which values count, were refined after results on those cases had been seen, though nothing was fitted to them. Formation energies were checked only for 8 interstitial 3d metals in Si, and were 0.43 eV (16%) from measured ones on average, and mostly too low.", "formation_energies": "They are VASP's, all raised by 0.01 eV, which is our DFT code's difference from it on single points at a charge of 0, each with its own elements. That is because VASP's PAW files here are lighter."}, "values": {"host_band_gap_in_HSE06_eV": 0.6, "stable_charges": [0], "transition_levels": [], "formation_energy_with_fermi_level_at_valence_band_top_eV": {"0": 0.12}, "formation_energy_with_fermi_level_in_mid_gap_eV": 0.12, "growth_for_these_energies": {"favours_the_defect": "most", "chemical_potentials_from_elements_at_0_K_eV": {"Se": -0.37, "Te": 0.0}, "in_equilibrium_with": ["solid Bi₂Te₃ from the Materials Project", "solid Bi₂Te₂Se from the Materials Project"]}}, "bader_charges": {"method": "Bader's partition of r²SCAN+rVV10's density in our DFT code, on VASP's structures and spins, in units of e. They are usually much smaller than formal charges.", "by_the_cell's_charge": {"0": {"guest": -0.83, "atom_that_it_replaces": -0.61, "nearest_neighbours": [{"element": "Bi", "count": 4, "mean_charge": 0.81, "in_the_perfect_crystal": 0.77}, {"element": "Sb", "count": 2, "mean_charge": 0.64, "in_the_perfect_crystal": 0.6}]}}}, "second_code": {"method": "Our DFT code repeated the stable states in r²SCAN+rVV10 as single points on VASP's structures and spins, with its own PAW files and its own energies of the elements. It then searched each for a lower electronic state, with the spin free and the atoms held. The structures, the band edges, any change in a larger supercell and any hydrogen-like estimate are taken from the first calculation, so those aren't checked.", "formation_energy_from_the_elements_in_mid_gap": {"VASP_eV": -0.26, "dft_eV": -0.25, "difference_as_percent": 4.2}, "search_by_charge": {"0": "It found no state more than 0.05 eV lower."}}}, "HSE06": {"method": {"name": "HSE06 supercell at one k-point, with the atoms relaxed from where r²SCAN+rVV10 left them after a search in PBEsol, and corrected for its size, with r²SCAN+rVV10's changes of energy in a larger supercell of 100 atoms at four k-points", "program": "Our DFT code, after the semilocal runs in VASP 6.6.1, with our own scripts for the search, the relaxations and the size correction", "known_error": "As it's run here, against 18 measured levels of s and p elements on a site (13 in Si or Ge), this method was 0.08 eV off on average, or 9% of the gap (36% at worst), and mostly too high, where guessing mid-gap is 32% off. That passed our mark. For impurities of all sorts it missed our pass mark in Ge, since it lacked over a fifth of the levels and it often mistook the change from one guest to another: 30 levels were 24% of the gap off on average, and mostly too high. The tests of the method as it's run here weren't blind: the calculation, and our rules for which values count, were refined after results on those cases had been seen, though nothing was fitted to them."}, "values": {"host_band_gap_eV": 0.63, "stable_charges": [0], "transition_levels": []}}, "DD-RSH-CAM": {"method": {"name": "DD-RSH-CAM supercell at one k-point, with the atoms relaxed from where r²SCAN+rVV10 left them after a search in PBEsol, and corrected for its size, with r²SCAN+rVV10's changes of energy in a larger supercell of 100 atoms at four k-points", "program": "Our DFT code, after the semilocal runs in VASP 6.6.1, with our own scripts for the search, the relaxations and the size correction", "known_error": "As it's run here, against 16 measured levels of s and p elements on a site (13 in Si or Ge), this method was 0.10 eV off on average, or 10% of the gap (42% at worst), and mostly too high, where guessing mid-gap is 31% off. That passed our mark. It gave no value for 2 more. For impurities of all sorts it missed our pass mark in Ge, since it lacked over a fifth of the levels and it often mistook the change from one guest to another: 30 levels were 23% of the gap off on average, and mostly too high. The tests of the method as it's run here weren't blind: the calculation, and our rules for which values count, were refined after results on those cases had been seen, though nothing was fitted to them."}, "values": {"host_band_gap_eV": 0.47, "stable_charges": [0], "transition_levels": []}}}, "agreement": "The functionals r²SCAN+rVV10, HSE06 and DD-RSH-CAM agree that this defect stays neutral, with no donor or acceptor level. These results aren't independent: the hybrids start from r²SCAN+rVV10's structures and spins, or from each other's, and try no other charge, and r²SCAN+rVV10 takes HSE06's band edges.", "formation_energy_from_the_elements_in_mid_gap": {"about": "The guest comes from its element at 0 K, and any atom that it replaces returns to its own, so no compound limits their chemical potentials. The Fermi level is in the middle of HSE06's gap, and each method has its own lowest charge there. The elements have r²SCAN's structures and magnetic orders in each method, but for weak moments and moves worth under 0.05 eV, and any change that r²SCAN found in a larger supercell is added in each. Unless it's noted otherwise, the r²SCAN and rev-vdW-DF2 values are VASP's, shifted by our DFT code's difference from it on single points in r²SCAN. The HSE06 value comes from the same code and supercells as its levels, with no dispersion forces. The rev-vdW-DF2 value comes from single points in VASP on r²SCAN's structures and spins, at each charge within 0.5 eV of the lowest in r²SCAN. HSE06's and rev-vdW-DF2's formation energies haven't been checked against measurements.", "r²SCAN+rVV10": {"program": "VASP, shifted towards our DFT code", "charge": 0, "energy_eV": -0.25}, "HSE06": {"program": "our DFT code", "charge": 0, "energy_eV": -0.21, "by_charge_with_fermi_level_at_valence_band_top_eV": {"0": -0.21}}, "rev-vdW-DF2": {"program": "VASP, shifted towards our DFT code", "charge": 0, "energy_eV": -0.24}, "agreement": {"on_the_sign": "they agree", "spread_eV": 0.04, "spread_as_percent_of_the_mean_size": 17}}, "explaining_quantities": {"about": "These are for the first supercell, and the charges that came out stable, except those whose energy is only an estimate. Each functional relaxes from the last one's structure, and stops once it's predicted to gain under 8 meV more (16 in r²SCAN, after its first step), so distances may be a few hundredths of an Å off its own minimum, or still the last one's. One k-point can split bonds that should be equal, by as much as 6% for a soft centre in a narrow gap, and so a splitting of that size doesn't show a real distortion. A guest's move off its site may be false too. Orbitals are Kohn–Sham ones at the supercell's one k-point, which misses the band edges, and count from that functional's own valence-band top with no correction for the cell's charge, so they aren't transition levels. The nearest atoms needn't all be bonded.", "host_band_edges_on_r²SCAN+rVV10's_structure_with_the_mean_potentials_aligned": {"r²SCAN+rVV10": {"valence_band_top_eV": 0.0, "conduction_band_bottom_eV": 0.44}, "HSE06": {"valence_band_top_eV": -0.16, "conduction_band_bottom_eV": 0.44}}, "host_static_permittivity_in_r²SCAN_principal_values": [27.1, 157.0, 159.9], "r²SCAN+rVV10": {"moments_and_shares": "within VASP's atomic spheres", "nearest_atoms_of_the_replaced_atom_Å": {"Sb": [3.22, 3.22], "Bi": [3.22, 3.22, 3.24, 3.24]}, "by_charge": {"0": {"no_atom_moved_in_this_functional": true, "nearest_atoms_Å": {"Bi": [3.1, 3.11, 3.12, 3.15], "Sb": [3.15, 3.15]}, "guest_off_its_site_Å": 0.01, "largest_move_of_a_host_atom_Å": 0.12, "the_cell's_moment_μB": 0, "highest_filled_orbital": {"eV": -0.25, "percent_on_the_guest": 1}, "lowest_empty_orbital": {"eV": 0.61, "percent_on_the_guest": 1}}}}, "HSE06": {"moments_and_shares": "Hirshfeld's and Voronoi's, in our DFT code", "nearest_atoms_of_the_replaced_atom_Å": {"Sb": [3.21, 3.21], "Bi": [3.21, 3.21, 3.23, 3.23]}, "by_charge": {"0": {"nearest_atoms_Å": {"Bi": [3.1, 3.11, 3.13, 3.15], "Sb": [3.16, 3.16]}, "guest_off_its_site_Å": 0.01, "largest_move_of_a_host_atom_Å": 0.11, "the_cell's_moment_μB": 0, "highest_filled_orbital": {"eV": -0.24, "percent_on_the_guest": 1}, "lowest_empty_orbital": {"eV": 0.88, "percent_on_the_guest": 2}}}}, "DD-RSH-CAM": {"moments_and_shares": "Hirshfeld's and Voronoi's, in our DFT code", "nearest_atoms_of_the_replaced_atom_Å": {"Sb": [3.21, 3.22], "Bi": [3.22, 3.22, 3.24, 3.24]}, "by_charge": {"0": {"nearest_atoms_Å": {"Bi": [3.11, 3.11, 3.13, 3.15], "Sb": [3.16, 3.16]}, "guest_off_its_site_Å": 0.01, "largest_move_of_a_host_atom_Å": 0.12, "the_cell's_moment_μB": 0, "highest_filled_orbital": {"eV": -0.26, "percent_on_the_guest": 1}, "lowest_empty_orbital": {"eV": 0.7, "percent_on_the_guest": 2}}}}}, "structure": {"host": {"relaxed_in": "r²SCAN+rVV10", "relaxed_by": "our DFT code", "cell": {"a": 7.526, "b": 4.339, "c": 10.692, "beta": 103.61}, "sites": [["Bi", "2m", 0.3967, 0, 0.1951], ["Sb", "2n", 0.1013, 0.5, 0.8084], ["Te", "1a", 0, 0, 0], ["Te", "1e", 0.5, 0.5, 0], ["Te", "2m", 0.2064, 0, 0.646], ["Te", "2n", 0.2771, 0.5, 0.3604]], "starting_structure": "an ordered model of a disordered alloy, made by putting other elements into a structure from the Materials Project or the Crystallography Open Database and relaxing it with the learned potential PET-OMat"}, "defect_in_r²SCAN+rVV10": {"supercell_vectors_Å": [[-7.526, 8.678, 0.004], [5.016, 4.339, 10.388], [2.51, 8.678, -10.393]], "the_16_nearest_atoms_from_the_guest_by_charge_Å": {"0": [["Bi", 1.21, 2.09, -1.94], ["Bi", -1.22, -2.09, 1.96], ["Bi", 1.22, -2.12, -1.94], ["Bi", -1.23, 2.12, 1.97], ["Sb", -2.48, -0.01, -1.94], ["Sb", 2.48, 0.0, 1.95], ["Te", -3.76, -2.17, 0.0], ["Te", 3.76, 2.18, 0.02], ["Te", 3.77, -2.17, 0.01], ["Te", 0.0, -4.35, 0.0], ["Te", -3.77, 2.17, 0.01], ["Te", 0.0, 4.35, 0.02], ["Te", -1.33, -2.14, -3.67], ["Te", 1.34, 2.15, 3.67], ["Te", -1.35, 2.19, -3.67], ["Te", 1.35, -2.19, 3.67]]}}}, "notes": {"on all the methods": ["Charges from +2 to −2 were calculated, in a supercell of 50 atoms whose images lie 11.5 Å apart. There, at one mean-value k-point, away from Γ, VASP relaxed 76 defect structures with PBEsol, and then, with r²SCAN+rVV10, the best at each charge that the defect held. A relaxation stops, often at its first step in the second functional, once it is predicted to gain under 4 meV more in the first or 8 meV in the second (16 after its first step), and that gain is counted. One that runs out of steps may have up to 50 meV left. The size correction (after Kumagai and Oba) uses a static permittivity of 27 to 160 by axis. Across a direct gap of only 0.47 eV that permittivity may be too large, and so the correction too small. It may also be unconverged. Of the structures in PBEsol, 4 began from random distortions on the reported site, at a charge of 0. Where PBEsol left other forms near the best there, the lowest few were relaxed in r²SCAN+rVV10 too. That stage found no clearly lower state that is counted. Each of three sites of Te had its own search through the charges. The numbers here are for the site Te2, on which the defect costs least in r²SCAN+rVV10, to within 0.1 eV, in mid-gap. Of the four sites that Te has, only three were calculated.", "The levels on the other sites are only for information, and are from r²SCAN+rVV10's energies in the first supercell, counted from HSE06's valence-band top. On Te1 it costs 0.04 eV more in mid-gap, and has no level in the gap. On Te4 it costs 0.11 eV more in mid-gap, and has no level in the gap.", "An electron that might trap itself beside it wasn't sought.", "Only the nearest neighbours are listed, so longer bonds may be left out.", "An element's sites are numbered in the order in which the structure lists them.", "Every value leaves out spin–orbit coupling, which in r²SCAN+rVV10 narrows the host's gap by 0.35 eV (78%).", "The host was relaxed with its symmetry kept. On a coarser k-mesh that both codes took, VASP's gap with the supercell's PAW files differs from our DFT code's in HSE06 by −0.069 eV (−11.4%), and in DD-RSH-CAM by −0.055 eV (−11.9%). The conduction-band bottom is set by our DFT code's gap, so depths below it from VASP's cells would change by as much against VASP's own.", "DD-RSH-CAM's share of exact exchange comes from the electronic permittivity in r²SCAN, and wasn't made self-consistent. Fitted to the screening in the random-phase approximation on r²SCAN's bands, its inverse range is 1.17 Å⁻¹.", "Spin–orbit coupling closes the host's gap in r²SCAN, or nearly does, and may invert its bands, so that gap's change may understate how far the edges move.", "The search can still miss a lower structure. In 91 settled defects of a random sample, twelve further random starting structures at each charge that they held lowered the least energy at some Fermi level by over 0.1 eV in 11, in r²SCAN's first supercell. The median of those falls was 0.4 eV (17% of the gap), and the largest 1.9 eV. Counting unstable charges too, 27 of 424 states fell by over 0.1 eV. This record's values include no such further random structures.", "To scale any error here, 0.1 eV is 17% of this crystal's gap in HSE06. The tests and other runs of ours that the methods' notes cite mostly used earlier builds of the programs."], "on r²SCAN+rVV10": ["Aligned by the mean electrostatic potential, HSE06's valence-band top lies 0.16 eV below r²SCAN+rVV10's, and its conduction-band bottom 0.01 eV above r²SCAN+rVV10's, whose gap is 0.44 eV with the supercell's settings. Unless it is said below, a deep level stays put while those edges move, so its depth changes by that edge's shift.", "With r²SCAN+rVV10, VASP also relaxed the states that are stable or nearly so in a larger supercell, of 100 atoms whose images lie 15.1 Å apart, and corrected them likewise. That changed their energies by 0.00 eV at 0. In that cell they and the perfect crystal were last relaxed with four k-points in place of one, which by itself changed their energies by up to 0.01 eV. The results include those changes, while the structures are the first cell's. Any other charge takes the change of the nearest one that was repeated. Counting from the valence-band top, the first cell alone gave no level in the gap.", "The defect is neutral at every Fermi level, with no level in the gap.", "At a charge of 0, it has 4 Bi at 3.10 to 3.15 Å and 2 Sb at 3.15 Å, where Te had 2 Sb at 3.21 Å and 4 Bi at 3.23 Å.", "These energies put the crystal 2 meV per atom above its competing phases of other formulas, which is within the functional's error, so it is taken as level with them, which narrows the chemical potentials' range or fixes them.", "The chemical potentials rest on energies at 0 K in r²SCAN+rVV10, by our DFT code, of the elements, the host and any competing phases, each relaxed within its symmetry and searched for lower magnetic states in small cells. Those phases were picked from lists of known and predicted crystals by earlier calculations and learned potentials' estimates, so one may have been missed. Unmeasured cells that seem to be only the host with a little of the guest weren't counted.", "The formation energy depends only on the difference between the two chemical potentials, and other pairs may give the same."], "on HSE06": ["Our DFT code then relaxed the perfect cell and one of the defect's structures in HSE06, on the same lattice but without dispersion forces. The perfect cell's atoms moved by up to 0.05 Å, which gained 0.05 eV, and the defect's structures were given the same moves beforehand. The valence-band top and the gap of 0.63 eV are HSE06's by our DFT code for the crystal's own cell, whose atoms were relaxed likewise, but on a k-mesh and with its symmetry kept. That widened the gap by 0.03 eV.", "At each structure's end our DFT code searched for a lower electronic state, with the net spin free. The atoms were held in that search, so it can miss a state that is lower only once they have moved. For the states that count it found none more than 0.03 eV lower.", "With r²SCAN+rVV10, VASP also relaxed the states that are stable or nearly so in a larger supercell, of 100 atoms whose images lie 15.1 Å apart, and corrected them likewise. That changed their energies by 0.00 eV at 0. In that cell they and the perfect crystal were last relaxed with four k-points in place of one, which by itself changed their energies by up to 0.01 eV. HSE06 wasn't run in that cell, and its energies at those charges are given the same changes. Any other charge takes the change of the nearest one that was repeated.", "The defect is neutral at every Fermi level, with no level found in the gap. No positive state was found to be stable in the gap. No negative state was found to be stable in the gap.", "Counting from the valence-band top, the study from r²SCAN+rVV10's energies, in HSE06's gap of 0.60 eV on r²SCAN's structure, has no level in the gap.", "At a charge of 0, it has 4 Bi at 3.10 to 3.15 Å and 2 Sb at 3.16 Å, where Te had 2 Sb at 3.20 Å and 4 Bi at 3.22 Å.", "The defect's own relaxation in HSE06 gained 0.00 eV at 0."], "on DD-RSH-CAM": ["Our DFT code then relaxed the perfect cell and one of the defect's structures in DD-RSH-CAM, on the same lattice but without dispersion forces. The perfect cell's atoms moved by up to 0.02 Å, which gained 0.00 eV, and the defect's structures were given the same moves beforehand. The valence-band top and the gap of 0.47 eV are DD-RSH-CAM's by our DFT code for the crystal's own cell, whose atoms were relaxed likewise, but on a k-mesh and with its symmetry kept. That widened the gap by 0.01 eV. DD-RSH-CAM's share of exact exchange falls from 100% at short range to 3% at long range, which is the inverse of the crystal's electronic permittivity, and is half way between at 0.4 Å.", "At each structure's end our DFT code searched for a lower electronic state, with the net spin free. The atoms were held in that search, so it can miss a state that is lower only once they have moved. For the states that count it found none more than 0.03 eV lower.", "With r²SCAN+rVV10, VASP also relaxed the states that are stable or nearly so in a larger supercell, of 100 atoms whose images lie 15.1 Å apart, and corrected them likewise. That changed their energies by 0.00 eV at 0. In that cell they and the perfect crystal were last relaxed with four k-points in place of one, which by itself changed their energies by up to 0.01 eV. DD-RSH-CAM wasn't run in that cell, and its energies at those charges are given the same changes. Any other charge takes the change of the nearest one that was repeated.", "The defect is neutral at every Fermi level, with no level found in the gap. No positive state was found to be stable in the gap. No negative state was found to be stable in the gap.", "Counting from the valence-band top, the study from r²SCAN+rVV10's energies, in HSE06's gap of 0.6 eV, has no level in the gap.", "At a charge of 0, it has 4 Bi at 3.11 to 3.15 Å and 2 Sb at 3.16 Å, where Te had 2 Sb at 3.21 Å and 4 Bi at 3.23 Å.", "The defect's own relaxation in DD-RSH-CAM gained 0.00 eV at 0."]}, "run_times": ["HSE06 single point, with a search for lower states, in our DFT code (50 atoms): 13 s on one H100.", "HSE06 relaxation, with a search for lower states, in our DFT code, 2 runs (50 atoms): 161 to 317 s each on 8 vCPUs (AMD EPYC).", "HSE06 band edges of the host in our DFT code (10 atoms): 12 s on 16 vCPUs (AMD EPYC).", "HSE06 relaxation of the host's own cell in our DFT code (10 atoms): 47 s on 8 vCPUs (AMD EPYC).", "HSE06 band edges of the host in our DFT code (10 atoms): 24 s on 8 vCPUs (AMD EPYC).", "DD-RSH-CAM single point, with a search for lower states, in our DFT code (50 atoms): 219 s on 8 vCPUs (AMD EPYC).", "DD-RSH-CAM relaxation, with a search for lower states, in our DFT code, 2 runs (50 atoms): 155 to 582 s each on 8 vCPUs (AMD EPYC).", "DD-RSH-CAM band edges of the host in our DFT code (10 atoms): 14 s on 16 vCPUs (AMD EPYC).", "DD-RSH-CAM relaxation of the host's own cell in our DFT code (10 atoms): 58 s on 8 vCPUs (AMD EPYC).", "DD-RSH-CAM band edges of the host in our DFT code (10 atoms): 74 s on 8 vCPUs (Intel Xeon).", "HSE06 single point of a reference in our DFT code, 2 runs (3 atoms): 17 to 22 s each on 8 vCPUs (AMD EPYC).", "r²SCAN+rVV10 single point, with a search for lower states, in our DFT code, 2 runs (50 atoms): 82 to 195 s each on 8 vCPUs (Intel Xeon).", "r²SCAN+rVV10 single point of a reference in our DFT code, 2 runs (3 atoms): 3 to 18 s each on 8 vCPUs (AMD EPYC, Intel Xeon)."]}